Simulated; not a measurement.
{"formula": "Hf4Zn2CN", "space_group": "P-3m1", "property": "Bader charges", "method": {"name": "r²SCAN, with Bader's analysis of the density", "program": "our DFT code", "known_error": "In our tests on over 100 crystals, our DFT code's and VASP's mean charges of an element differed by 0.01 e in the median, and by about 0.3 e at most, in perchlorates, where our DFT code's match a calculation with all the electrons."}, "notes": ["Sites are numbered by element in the order of the structure's list, and are given only where an element's atoms differ by 0.05 e or more.", "A Bader charge is not an oxidation state: in a salt it's usually smaller, and in an alloy it also counts how the atoms share the space.", "Our own script averages the atoms' charges, and gives any maximum of the density on a bond between two like atoms of a non-metal or metalloid to those atoms.", "Electrons between the atoms, as in an electride, count as an atom's unless the density has a maximum there.", "The values leave out spin–orbit coupling."], "structure": {"cell": {"a": 3.242, "c": 13.985}, "sites": [["Hf", "2d", "1/3", "2/3", 0.0902], ["Hf", "2d", "1/3", "2/3", 0.4119], ["Zn", "2d", "1/3", "2/3", 0.7473], ["C", "1a", 0, 0, 0], ["N", "1b", 0, 0, 0.5]], "relaxed_in": "r²SCAN", "starting_structure": "a calculated one from the Open Quantum Materials Database"}, "values": {"mean_charges_e": {"Hf": 1.6, "Zn": -1.07, "C": -2.25, "N": -2.02}, "charges_of_unlike_sites_e": {"Hf1": 1.65, "Hf2": 1.56}, "mean_basin_volumes_Å3": {"Hf": 14.1, "Zn": 22.6, "C": 13.6, "N": 12.0}}, "ground_state": {"method": "r²SCAN", "program": "our DFT code", "energy_above_hull_meV_per_atom": 116, "magnetic_order": "none"}, "run_times": {"this_property": ["Our DFT code, r²SCAN single point with Bader charges (8 atoms, 900 k-points): 54 s on 4 vCPUs (Intel Xeon)."]}}